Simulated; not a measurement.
{"formula": "Cr2CoIr5", "space_group": "Amm2", "property": "Bader charges", "method": {"name": "r²SCAN, with Bader's analysis of the density", "program": "our DFT code", "known_error": "In our tests on over 100 crystals, our DFT code's and VASP's mean charges of an element differed by 0.01 e in the median, and by about 0.3 e at most, in perchlorates, where our DFT code's match a calculation with all the electrons."}, "notes": ["Sites are numbered by element in the order of the structure's list, and are given only where an element's atoms differ by 0.05 e or more.", "A Bader charge is not an oxidation state: in a salt it's usually smaller, and in an alloy it also counts how the atoms share the space.", "Our own script averages the atoms' charges, and gives any maximum of the density on a bond between two like atoms of a non-metal or metalloid to those atoms.", "Electrons between the atoms, as in an electride, count as an atom's unless the density has a maximum there.", "The values leave out spin–orbit coupling.", "The remaining notes are on the crystal's structure and ground state.", "r²SCAN puts the magnetic metals Cr, Fe and Co too low in energy beside many of their compounds, so one that has been made can seem unstable, most of all where that element is among its competing phases.", "r²SCAN can give a metal moments that are too large, or that the real one lacks, and can choose the wrong order."], "structure": {"cell": {"a": 4.281, "b": 5.412, "c": 9.265}, "sites": [["Cr", "2a", 0, 0, 0], ["Cr", "2b", 0.5, 0, 0.3311], ["Co", "2a", 0, 0, 0.4985], ["Ir", "2b", 0.5, 0, 0.8321], ["Ir", "4d", 0, 0.2487, 0.2513], ["Ir", "4e", 0.5, 0.2467, 0.5783]], "relaxed_in": "r²SCAN", "starting_structure": "a calculated one from the Open Quantum Materials Database"}, "values": {"mean_charges_e": {"Cr": 1.07, "Co": 0.34, "Ir": -0.5}, "charges_of_unlike_sites_e": {"Ir1": -0.37, "Ir2": -0.51, "Ir3": -0.54}, "mean_basin_volumes_Å3": {"Cr": 8.9, "Co": 10.3, "Ir": 15.8}}, "ground_state": {"method": "r²SCAN", "program": "our DFT code", "energy_above_hull_meV_per_atom": 56, "magnetic_order": "ferrimagnetic"}, "run_times": {"this_property": ["Our DFT code, r²SCAN single point with Bader charges (8 atoms, 864 k-points, spin-polarised): 78 s on 16 vCPUs (AMD EPYC)."]}}